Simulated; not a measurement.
{"formula": "Co3FeS4", "space_group": "P-43m", "property": "magnetocrystalline anisotropy and orbital moments", "method": {"name": "r²SCAN with spin–orbit coupling, by second variation with a local stand-in for r²SCAN's exchange–correlation kernel in the spins' response", "program": "dft", "known_error": "We haven't tested its orbital moments against measurements."}, "notes": ["In the calculated order, spins are opposed in all of the Co–Fe pairs at 2.63 Å and in none of the Co–Co pairs at 3.72 Å. The real crystal's pattern can be another.", "Orbital moments are means over a site's atoms, within atomic spheres, in second variation, and positive where parallel to the atom's spin.", "The finest k-mesh has 256 points, with 89 empty bands and a smearing of 0.1 eV.", "The remaining notes are on the crystal's structure and ground state.", "Without a U, r²SCAN can turn an insulating sulfide or selenide with moments into a metal, as r²SCAN did GaV₄S₈ in our tests, though most such metals had no gap in HSE06 either.", "r²SCAN can give a metal moments that are too large, or that the real one lacks, and can choose the wrong order."], "structure": {"cell": {"a": 5.256}, "sites": [["Co", "3c", 0, 0.5, 0.5], ["Fe", "1b", 0.5, 0.5, 0.5], ["S", "4e", 0.2546, 0.2546, 0.2546]], "relaxed_in": "r²SCAN", "starting_structure": "a calculated one from the Alexandria database"}, "values": {"anisotropy_constant_MJ_per_m3": null, "spin_magnetisation_T": 0.24, "orbital_moments_μB": {"spins along a": {"Co": 0.082, "Fe": 0.022}}}, "ground_state": {"method": "r²SCAN", "program": "dft", "energy_above_hull_meV_per_atom": 77, "magnetic_order": "ferrimagnetic"}, "notes_on_the_results": {"notes": ["Spin–orbit coupling is added to the collinear state by second variation. In r²SCAN the spin moments within atomic spheres are Co 1.84, Fe −2.89 μB.", "The crystal and its order are cubic, so to second order in the coupling no direction is favoured. The fourth-order constant that is left isn't calculated. In a metal it is usually some hundredths of a MJ/m³, but can be much more where an atom has a large orbital moment."]}, "run_times": {"this_property": ["r²SCAN single point with force-theorem magnetic anisotropy (8 atoms, 256 k-points, spin-polarised): 52 s on 4 vCPUs (AMD EPYC)."]}}